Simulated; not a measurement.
{"formula": "CaCuScSe3", "space_group": "P2_1/m", "property": "electronic permittivity and Born charges", "method": {"name": "HSE06 perturbation theory, with the ions held, on the structure from r²SCAN", "program": "dft", "known_error": "In our tests of HSE06 on 19 crystals without moments, the electronic permittivity was typically 2% from the measured one, and at worst 35% too low."}, "notes": ["The indices and the reflectance, at normal incidence, hold well below the gap and above the vibrations, and the polarisability is by Clausius and Mossotti's relation. A single permittivity is a mean over directions, and the single index and the reflectance follow from the mean electronic permittivity. The principal indices are listed lowest first, and the birefringence is their spread.", "Tensors have x along a and y in the plane of a and b, and a Born tensor is that of the atom at its site's listed position, with a row for each direction of the field. An element's sites are numbered in the structure's order.", "The structure's stability wasn't tested in HSE06.", "The remaining notes are on the crystal's structure and ground state.", "r²SCAN puts Cu's and Ag's filled d levels too high, so such a compound's gap is typically 0.6 to 1.1 eV too narrow, and can close."], "caution": "Some of these results are doubtful; see the notes after them.", "values": {"electronic_permittivity": 7.02, "refractive_index": 2.65, "principal_refractive_indices": [2.491, 2.709, 2.739], "birefringence": 0.249, "reflectance_below_the_gap": 0.204, "electronic_polarisability_Å3_per_formula_unit": 21.1, "electronic_permittivity_tensor": [[6.54, 0, 0.57], [0, 7.34, 0], [0.57, 0, 7.16]], "born_charges_e": [{"site": "Ca", "mean": 2.86, "tensor": [[3.0, 0, -0.57], [0, 2.66, 0], [-0.49, 0, 2.91]]}, {"site": "Cu", "mean": 0.52, "tensor": [[0.55, 0, -0.02], [0, 0.67, 0], [0.18, 0, 0.36]]}, {"site": "Sc", "mean": 3.64, "tensor": [[2.87, 0, 1.2], [0, 4.32, 0], [0.9, 0, 3.72]]}, {"site": "Se1", "mean": -2.34, "tensor": [[-2.36, 0, -0.1], [0, -2.8, 0], [-0.17, 0, -1.87]]}, {"site": "Se2", "mean": -2.54, "tensor": [[-2.67, 0, -0.2], [0, -2.9, 0], [-0.2, 0, -2.07]]}, {"site": "Se3", "mean": -2.13, "tensor": [[-1.4, 0, -0.31], [0, -1.95, 0], [-0.23, 0, -3.05]]}]}, "structure": {"cell": {"a": 7.959, "b": 3.889, "c": 8.827, "beta": 103.99}, "sites": [["Ca", "2e", 0.1953, 0.25, 0.2491], ["Cu", "2e", 0.0807, 0.25, 0.5837], ["Sc", "2e", 0.6757, 0.25, 0.1671], ["Se", "2e", 0.0969, 0.25, 0.8627], ["Se", "2e", 0.5664, 0.25, 0.8448], ["Se", "2e", 0.7554, 0.25, 0.4798]], "relaxed_in": "r²SCAN", "starting_structure": "a calculated one from the Alexandria database"}, "ground_state": {"method": "r²SCAN", "program": "dft", "energy_above_hull_meV_per_atom": 0, "magnetic_order": "none"}, "notes_on_the_results": {"notes": ["Those differ slightly, which adds to the error of any difference between the runs, and can by itself fail a check.", "The field's k-mesh was a little too coarse. So HSE06's response is corrected by two thirds of the change that r²SCAN shows from that mesh to a converged one, since HSE06's electronic permittivity changed by about that share in our tests. Uncorrected, the mean electronic permittivity is 6.87.", "Where the gap without exact exchange is narrow or closed, as it is here, HSE06's electronic permittivity can be far off."]}, "run_times": {"this_property": ["HSE06 single point (12 atoms, 36 k-points): 26 s on 16 vCPUs (Intel Xeon).", "HSE06 DFPT permittivity and Born charges with their ground state (12 atoms, 36 k-points): 18 min on 32 vCPUs (Intel Xeon).", "r²SCAN DFPT permittivity and Born charges with their ground state (12 atoms, 36 k-points): 2.4 min on 16 vCPUs (Intel Xeon).", "r²SCAN DFPT permittivity and Born charges with their ground state (12 atoms, 150 k-points, 520-point k-mesh for the density and further k-points of its own for the field's response): 6.0 min on 16 vCPUs (Intel Xeon).", "Together these used 12 vCPU-hours."]}}